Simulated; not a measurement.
{"formula": "CaHfTi2O7", "space_group": "P-1", "property": "point defect", "of": {"defect": "Hf on Ti's site", "site": ["Ti", "2i", 0.0838, 0.4774, 0.2531]}, "method": {"name": "r²SCAN supercell at one k-point, searched from several starting structures in PBEsol, relaxed in VASP, given its energies by single points in our DFT code, corrected for its size, and set against HSE06's band edges", "program": "VASP 6.6.1 for the supercells' structures, with our DFT code for their energies, our DFT code for the band edges and the permittivity, and pydefect 0.10.1 for the correction", "known_error": "This sort of defect wasn't checked systematically, but donors' levels deeper than 0.1 eV were 0.4 eV from measured ones on average, and anion vacancies' 0.6 eV; formation energies were 0.5 eV off for Schottky and Frenkel pairs, nearly all in halides, and a like calculation of neutral oxygen vacancies was 0.8 eV off. All those tests but the oxygen vacancies' had VASP's energies for the supercells, and not our DFT code's. The cells weren't relaxed again in our DFT code, which would usually change the energies only slightly."}, "notes": ["Where Hf has a partly filled d or f shell, its levels are less sure, since r²SCAN misplaces such a shell.", "O₂ is taken as no richer than at 1000 K and 1 bar, and all else is at 0 K.", "An electron that might trap itself beside it wasn't sought. Only the nearest neighbours are listed, so longer bonds may be left out. In such a compound of Ti, HSE06's gap may be too wide as well as too narrow, and the levels' depths err with it. The edges' error also passes into the formation energies of charged states, and of those with a shallow or localised carrier.", "The remaining notes are on the crystal's structure and ground state.", "In a wide-gap oxide of Ti, V, Nb, Ta, Mo or W, the gap in r²SCAN is typically 0 to 15% below the measured edge of absorption, by our tests."], "caution": "Some of these results are doubtful; see the notes after them.", "values": {"host_band_gap_eV": 4.63, "stable_charges": [0], "further_charges_may_be_stable": true, "transition_levels": [], "formation_energy_with_fermi_level_at_valence_band_top_eV": {"0": 0.43}, "formation_energy_with_fermi_level_in_mid_gap_eV": 0.43, "growth_for_these_energies": {"favours_the_defect": "most", "chemical_potentials_from_elements_at_0_K_eV": {"Hf": -2.75, "Ti": -1.42}, "in_equilibrium_with": ["solid HfO₂ from the Materials Project", "solid CaTiO₃ from the Materials Project"]}, "opposite_growth": {"chemical_potentials_from_elements_at_0_K_eV": {"Hf": -3.18, "Ti": -1.71}, "in_equilibrium_with": ["solid CaTi₂O₅ (structure by analogy)", "solid TiO₂ from the Materials Project"], "adds_to_formation_energy_eV": 0.14}}, "structure": {"cell": {"a": 7.188, "b": 7.216, "c": 11.335, "alpha": 81.03, "beta": 80.87, "gamma": 60.64}, "sites": [["Ca", "2i", 0.0002, 0.2451, 0.0095], ["Ca", "2i", 0.2527, 0.4995, 0.4998], ["Hf", "2i", 0.2544, 0.9989, 0.4756], ["Hf", "2i", 0.4993, 0.7551, 0.9739], ["Ti", "2i", 0.0838, 0.4774, 0.2531], ["Ti", "2i", 0.1272, 0.8768, 0.2454], ["Ti", "2i", 0.3589, 0.6341, 0.7475], ["Ti", "2i", 0.374, 0.1287, 0.7515], ["O", "2i", 0.0381, 0.882, 0.4178], ["O", "2i", 0.0666, 0.2226, 0.7858], ["O", "2i", 0.0775, 0.838, 0.7825], ["O", "2i", 0.1111, 0.3256, 0.4015], ["O", "2i", 0.1655, 0.3927, 0.1032], ["O", "2i", 0.2111, 0.8764, 0.0706], ["O", "2i", 0.2444, 0.4458, 0.7219], ["O", "2i", 0.2991, 0.5553, 0.2784], ["O", "2i", 0.3397, 0.9248, 0.2933], ["O", "2i", 0.3774, 0.1166, 0.5823], ["O", "2i", 0.3798, 0.705, 0.5734], ["O", "2i", 0.3808, 0.1247, 0.9207], ["O", "2i", 0.3841, 0.5344, 0.9163], ["O", "2i", 0.4438, 0.8353, 0.792]], "relaxed_in": "r²SCAN", "starting_structure": "a guess, made by putting other elements into another crystal's structure, and relaxing or resizing it with learned potentials"}, "ground_state": {"method": "r²SCAN", "program": "our DFT code", "energy_above_hull_meV_per_atom": 0, "magnetic_order": "none"}, "notes_on_the_results": {"notes": ["Charges from +2 to −2 were calculated, in a supercell of 132 atoms whose images lie 12.4 Å apart. There, at one mean-value k-point, away from Γ, VASP relaxed 21 defect structures with PBEsol, and then, with r²SCAN, the best at each charge that the defect held. A relaxation stops, often at its first step in the second functional, once it is predicted to gain under 4 meV more in the first or 8 meV in the second, and that gain is counted. One that runs out of steps may have up to 50 meV left. The size correction (after Kumagai and Oba) uses a static permittivity of 37 to 56 by axis. Of three sites it is on the one that is lowest at a charge of 0, by 0.05 and 0.19 eV in PBEsol. Its other charges were started only there, and on another site its levels may differ. Of the four sites that Ti has, only three were calculated.", "Aligned by the mean electrostatic potential, HSE06's valence-band top lies 0.68 eV below r²SCAN's, and its conduction-band bottom 0.56 eV above r²SCAN's, whose gap is 3.39 eV with the supercell's settings. These values leave out spin–orbit coupling, which hardly changes the ground state's gap. Unless it is said below, a deep level stays put while those edges move, so its depth changes by that edge's shift.", "The formation energies and levels are from single points in our DFT code with r²SCAN, at the same k-point, on the structures that VASP relaxed: the perfect cell's and the defect's at charges of +2, 0 and −1, and also as the trapped hole distorts it. The elements' energies are our DFT code's too, as the chemical potentials are. The structures, the spins, the orbitals that decide which states count and the relaxation that follows a capture are VASP's. So are r²SCAN's own gap and band edges above, and the energy by which the perfect crystal traps a carrier, which therefore compares only roughly with the energies here.", "At a charge of 0, it has 6 O at 1.95 to 2.37 Å, where Ti had 5 O at 1.81 to 2.12 Å, and lies 0.4 Å off the site. At a charge of +1 the defect has the localised hole. It is shared by two O, which close from 2.49 to 2.23 Å and hold 41% and 36% of its orbital.", "At a charge of +2 it or the atoms near it can rearrange, but the best such structure that was found misses being stable by 0.52 eV where it comes nearest: it has 6 O at 1.90 to 2.29 Å, where Ti had 5 O at 1.81 to 2.12 Å (of which 2 O are now 2.38 to 3.24 Å away), and lies 1.0 Å off the site, and one O atom has moved 1.0 Å off its site, and two O have formed a bond of 1.50 Å.", "The following capture's numbers are only for information, and aren't settled, since the energy of one of its two charges isn't. At a charge of +1 the defect can capture an electron from the conduction-band bottom, which frees 3.81 eV. The atoms then move, by 3.2 amu^½ Å in mass-weighted distance, and give 1.33 eV to phonons, so the emission peaks at 2.49 eV. Of that relaxation, 0.25 eV is the correction for the cell's size, mostly for the ions' polarisation beyond it. The motion and its forces are only those within the cell. By the forces that set off that motion, the phonons' mean energy is 63 meV, and so the Huang–Rhys factor is 21. That makes the band 0.68 eV wide at half its height in the cold, and 0.74 eV at 300 K. The two states' parabolas cross 1.2 eV up, which is the classical barrier to capture without light. Any error in HSE06's gap passes into these energies.", "These further numbers aren't settled. A state at a charge of −1 isn't counted, since a carrier is too loosely held for this method to be trusted on its energy. If it is counted, then by r²SCAN's own states, at +2, 0 and −1, without the trapped one, (0/−1) lies 0.02 eV below the conduction-band bottom. A carrier in a wide orbital is counted from its band edge there, and moves with it from r²SCAN to HSE06. The energy of so spread an electron depends on the cell. At its one k-point, the perfect crystal's lowest empty level lies 0.00 eV above the conduction-band bottom.", "A hole traps itself beside it by 0.81 eV, and in the perfect crystal by 0.81 eV, both by VASP, so the defect hardly binds it, and the energy and levels at a charge of +1 aren't counted.", "These numbers aren't settled, and are only for information. With the Fermi level at the valence-band top, the formation energy came out at 0.13 eV at a charge of +2 and −0.39 eV at +1. A localised carrier's energy is from an orbital of the distorted cell without it, and moves with its band edge from r²SCAN to HSE06. Counted from the valence-band top, the runs put the level (+1/0) at 0.82 eV."]}, "run_times": {"this_property": ["Our DFT code, r²SCAN single point (44 atoms, 24 k-points): 7 s on 16 vCPUs (AMD EPYC).", "Our DFT code, HSE06 single point with band energies (44 atoms, 12 k-points, bands at 5 k-points): 4.2 min on 16 vCPUs (AMD EPYC).", "Our DFT code, r²SCAN single point with band energies (44 atoms, 48 k-points, bands at 4 k-points): 13 s on 16 vCPUs (AMD EPYC).", "Our DFT code, r²SCAN DFPT Γ-point phonons, permittivity and Born charges with their ground state (44 atoms, 24 k-points, further k-points of its own for the field's response): 12 min on 16 vCPUs (Intel Xeon).", "pydefect, finite-size charge corrections, 31 runs: 2 to 5 s each on 4 vCPUs, summing to 81 s.", "Our DFT code, r²SCAN single point, 5 runs (132 atoms, 1 k-point): from 80 s to 4.6 min on 4 vCPUs (Intel Xeon), summing to 14 min.", "Our DFT code, r²SCAN single point with band energies (44 atoms, 48 k-points, bands at 13 k-points): 6.5 min on 4 vCPUs (Intel Xeon).", "Its runs, timed or not, include those on the perfect crystal, and any on an element, but not those behind its hull of competing phases."]}}